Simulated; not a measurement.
{"material": "P6/mmm AlB₂(0001) on P6/mmm YSi₂(10-11)", "family": "joints between two conductors", "design": {"substrate": "YSi2 P6/mmm", "film": "AlB2", "fit": 1}, "method": "One abrupt interface between two stoichiometric slabs in vacuum, at 0 K, with the film strained to the substrate. Indices are on the axes of each space group's standard setting. Each crystal was relaxed beforehand in r²SCAN+rVV10 in VASP. The learned potential PET-MAD ranked its faces and endings, and with D3 chose the arrangement, and but for magnetic metals and some other magnets set the film's thinning and inner displacements and each slab's far face, which DFT holds as they are. r²SCAN+rVV10 in our DFT code (PAW, 480 eV, dipole correction) relaxed up to 6 Å on each side of the interface, and the same atoms of each slab alone, for up to three pairs of endings. The values are those of the pair with the highest work of separation less the cost of its two cuts, which is the potential's less what the bare slabs gain in DFT.", "check_against_measurements": {"summary": "The works were compared with published values for 30 pairs. The 6 pairs of solid elements, whose values rest on estimated surface energies, were 0.27 J/m² off (root mean square), but the 24 of a metal on a carbide, nitride or boride, mostly measured as liquid drops and then raised by 28% (the median by which the solid metals' calculated surface energies exceed their liquids' measured surface tensions), were 1.3 J/m² too high on average, and their differences hardly beat predicting none (1.15 against 1.26 J/m²). The work functions of 41 faces, nearly all of elements, were 0.31 eV off, and 0.11 eV too low on average. Works between other compounds, and the distance, are unchecked. About a fifth of the library was added after this comparison: most of its magnets, ordered alloys and semimetals, every crystal of over 24 atoms, and those with Pr, Nd or a noble gas.", "properties": {"work of separation": {"bar": "missed, with an error in a change of 1.18 J/m², against a bar of 0.45 and 1.44 for predicting no change", "least_change_taken_as_resolved": "1.45 J/m²"}, "contact potential": {"bar": "missed, with an error in a change of 0.41 eV, against a bar of 0.30 and 0.82 for predicting no change", "least_change_taken_as_resolved": "0.45 eV"}}}, "warnings": ["Nothing tests how far the two crystals would react in time, or whether this interface could be grown. Other faces, endings or oxygen contents can give very different values."], "caution": "Some of these results are doubtful; see the notes after them.", "substrate": {"formula": "YSi2", "space_group": "P6/mmm", "lattice_lengths_A": [4.067, 4.067, 3.975], "face": "(10-11)", "cells_in_the_ending": 1, "outer_planes_before_relaxing": "Si, Y at 0.4 Å, Si at 0.9 Å, Si at 2.6 Å", "on_the_relaxed_bare_face": "each element's outermost atom lies at a depth of 0.0 Å for Si and 0.7 Å for Y", "bare_work_function_eV": 4.08}, "film": {"formula": "AlB2", "space_group": "P6/mmm", "lattice_lengths_A": [2.988, 2.988, 3.265], "face": "(0001)", "cells_in_the_ending": 1, "outer_planes_before_relaxing": "B₂, Al at 1.6 Å", "on_the_relaxed_bare_face": "each element's outermost atom lies at a depth of 0.0 Å for B and 1.4 Å for Al", "note": "The lattice lengths are the unstrained crystal's, and the bare levels the strained film's.", "bare_work_function_eV": 5.48}, "fit": "8 cells of AlB₂(0001) on 3 of YSi₂(10-11), with [1-540] along [1-10-1], in 64.8 Å² and 141 atoms; the film is strained by +2.6% and +2.1% in the plane and +0.1% along its normal", "values": {"work_of_separation_J_per_m2": 1.89, "shortest_distance_across_A": 2.02, "contact_potential_eV": 1.4}, "standard_errors": {}, "definitions": {"work_of_separation_J_per_m2": "The energy to part the interface into two relaxed slabs, with the film still strained.", "shortest_distance_across_A": "The shortest distance between an atom of the substrate and one of the film.", "contact_potential_eV": "The film's work function less the substrate's, on the bare faces that join."}, "search": ["the learned potential PET-MAD, with D3's dispersion, relaxed 32 placings of 2 pairs of endings, and has a work of separation of 2.34 J/m² for this one", "YSi₂ ends, before relaxing and in one cell of its face, in Si, Y at 0.4 Å, Si at 0.9 Å, Si at 2.6 Å", "AlB₂ ends, before relaxing and in one cell of its face, in B₂, Al at 1.6 Å"], "other_endings": ["in the same DFT with AlB₂ ending in Al, B₂ at 1.6 Å, which ranks 0.72 J/m² behind: contact potential +0.52 eV and work of separation 1.63 J/m², with a bare work function of 4.60 eV for AlB₂ and Al–Si nearest across (its joined cell's furthest atom, of Al, moved 0.37 Å)"], "bonding": "shortest distance across 2.02 Å (B–Si, the film's atom first); contacts within 1.17 times their covalent radii and 0.7 Å of both atoms' shortest: B–Si 6.2 per nm² at 2.02–2.14 Å, B–Y 18.5 per nm² at 2.62–2.91 Å", "structure": {"cell_A": [[6.1, 5.311, 0.0], [-6.1, 5.311, 0.0], [0.0, 0.0, 38.4]], "symbols": "Si Y Si Si Y Si Si Y Si Si Y Si Si Y Si Si Y Si Si Y Si Si Y Si Si Y Si Si Y Si Si Y Si Si Y Si Si Y Si Si Y Si Si Y Si Al B B Al B B Al B B Al B B Al B B Al B B Al B B Al B B Al B B Al B B Al B B Al B B Al B B Al B B Al B B Al B B Al B B Al B B Al B B Al B B Al B B Al B B Al B B Al B B Al B B Al B B Al B B Al B B Al B B Al B B Al B B Al B B", "substrate_atoms": 45, "positions_from_the_learned_potential_A": [[0.0, 8.85, 6.79], [2.03, 6.7, 7.5], [-4.06, 4.45, 7.61], [0.0, 5.81, 9.56], [0.0, 8.9, 9.98], [2.04, 6.63, 10.41], [2.03, 8.22, 12.15], [0.0, 5.95, 12.59], [0.0, 9.0, 13.03], [5.96, 5.29, 14.8], [1.99, 8.25, 15.18], [0.04, 5.89, 15.61], [-0.11, 7.53, 17.19], [-2.04, 5.12, 18.03], [1.77, 8.21, 18.37], [2.03, 3.54, 6.79], [-2.04, 6.7, 7.5], [4.07, 4.45, 7.61], [-4.07, 5.81, 9.56], [2.04, 3.59, 9.98], [-2.03, 6.63, 10.41], [-2.03, 8.22, 12.15], [-4.07, 5.95, 12.59], [2.03, 3.68, 13.03], [2.17, 5.29, 14.79], [-2.04, 8.26, 15.1], [-4.11, 5.89, 15.6], [2.13, 2.22, 17.19], [-5.99, 5.23, 17.92], [-2.04, 8.16, 18.29], [-2.03, 3.54, 6.79], [-0.01, 1.39, 7.5], [0.0, 4.45, 7.61], [4.07, 5.81, 9.56], [-2.03, 3.59, 9.98], [0.0, 1.32, 10.41], [-0.0, 2.91, 12.15], [4.07, 5.95, 12.59], [-2.03, 3.68, 13.03], [-2.03, 5.17, 14.82], [0.03, 2.94, 15.18], [4.06, 6.18, 16.0], [-2.04, 2.16, 18.17], [1.92, 5.23, 17.92], [0.25, 2.9, 18.36], [-5.1, 5.1, 31.61], [1.0, 8.63, 29.88], [-0.52, 9.52, 29.88], [-5.11, 5.09, 28.28], [1.0, 8.63, 26.65], [-0.53, 9.52, 26.65], [-5.11, 5.09, 25.02], [1.01, 8.63, 23.39], [-0.52, 9.51, 23.43], [-5.07, 5.09, 21.78], [1.0, 8.66, 20.22], [-0.51, 9.55, 20.32], [2.53, 7.75, 31.61], [2.53, 5.98, 29.88], [1.0, 6.86, 29.88], [2.52, 7.75, 28.28], [2.52, 5.97, 26.65], [0.99, 6.86, 26.65], [2.52, 7.75, 25.02], [2.53, 5.97, 23.44], [1.0, 6.86, 23.4], [2.52, 7.75, 21.73], [2.52, 5.94, 20.36], [1.05, 6.84, 20.15], [4.05, 5.1, 31.61], [-2.05, 8.63, 29.88], [2.53, 4.21, 29.88], [4.04, 5.09, 28.28], [-2.05, 8.63, 26.65], [2.52, 4.2, 26.65], [4.04, 5.09, 25.02], [-2.04, 8.63, 23.39], [2.53, 4.2, 23.43], [4.05, 5.09, 21.81], [-2.04, 8.68, 20.24], [2.52, 4.24, 20.32], [-0.52, 7.75, 31.61], [-0.52, 5.98, 29.88], [-2.05, 6.86, 29.88], [-0.53, 7.75, 28.28], [-0.53, 5.97, 26.65], [-2.06, 6.86, 26.65], [-0.53, 7.75, 25.02], [-0.52, 5.98, 23.42], [-2.04, 6.86, 23.38], [-0.52, 7.72, 21.7], [-0.51, 5.98, 20.19], [-2.04, 6.87, 20.1], [1.0, 5.1, 31.61], [1.0, 3.32, 29.88], [-0.52, 4.21, 29.88], [0.99, 5.09, 28.28], [1.0, 3.32, 26.65], [-0.53, 4.2, 26.65], [0.99, 5.09, 25.02], [1.01, 3.32, 23.39], [-0.52, 4.2, 23.4], [0.97, 5.09, 21.78], [1.02, 3.35, 20.22], [-0.54, 4.23, 20.2], [2.53, 2.44, 31.61], [-3.57, 5.98, 29.88], [1.0, 1.55, 29.88], [2.52, 2.44, 28.28], [-3.58, 5.97, 26.65], [0.99, 1.55, 26.65], [2.52, 2.43, 25.02], [-3.57, 5.98, 23.42], [1.01, 1.55, 23.4], [2.53, 2.41, 21.7], [-3.58, 5.98, 20.18], [0.97, 1.53, 20.15], [-2.05, 5.1, 31.61], [-2.05, 3.32, 29.88], [-3.57, 4.21, 29.88], [-2.06, 5.09, 28.28], [-2.05, 3.32, 26.65], [-3.58, 4.2, 26.65], [-2.06, 5.09, 25.02], [-2.04, 3.32, 23.39], [-3.57, 4.21, 23.4], [-2.05, 5.12, 21.77], [-2.04, 3.33, 20.19], [-3.55, 4.23, 20.2], [-0.52, 2.44, 31.61], [-0.52, 0.67, 29.88], [4.05, 6.86, 29.88], [-0.53, 2.44, 28.28], [-0.53, 0.66, 26.65], [4.04, 6.86, 26.65], [-0.53, 2.43, 25.02], [-0.52, 0.66, 23.44], [4.06, 6.86, 23.4], [-0.52, 2.44, 21.73], [-0.51, 0.63, 20.36], [4.06, 6.8, 20.2]], "relaxed_positions_A": [[0.0, 8.85, 6.79], [2.03, 6.7, 7.5], [-4.06, 4.45, 7.61], [0.0, 5.81, 9.56], [0.0, 8.9, 9.98], [2.04, 6.63, 10.41], [2.03, 8.22, 12.15], [0.0, 5.95, 12.59], [0.0, 9.0, 13.03], [5.95, 5.24, 14.84], [1.99, 8.24, 15.15], [0.05, 5.91, 15.6], [-0.09, 7.51, 17.24], [-2.04, 5.19, 18.02], [1.83, 8.27, 18.35], [2.03, 3.54, 6.79], [-2.04, 6.7, 7.5], [4.07, 4.45, 7.61], [-4.07, 5.81, 9.56], [2.04, 3.59, 9.98], [-2.03, 6.63, 10.41], [-2.03, 8.22, 12.15], [-4.07, 5.95, 12.59], [2.03, 3.68, 13.03], [2.18, 5.24, 14.84], [-2.04, 8.22, 15.12], [-4.12, 5.91, 15.6], [2.12, 2.2, 17.24], [-5.98, 5.25, 17.91], [-2.04, 8.28, 18.32], [-2.03, 3.54, 6.79], [-0.01, 1.39, 7.5], [0.0, 4.45, 7.61], [4.07, 5.81, 9.56], [-2.03, 3.59, 9.98], [0.0, 1.32, 10.41], [0.0, 2.91, 12.15], [4.07, 5.95, 12.59], [-2.03, 3.68, 13.03], [-2.04, 5.14, 14.87], [0.04, 2.93, 15.15], [4.06, 6.19, 16.01], [-2.04, 2.1, 18.16], [1.9, 5.25, 17.91], [0.19, 2.96, 18.35], [-5.09, 5.08, 31.66], [1.01, 8.62, 29.92], [-0.52, 9.5, 29.92], [-5.1, 5.08, 28.32], [1.0, 8.61, 26.7], [-0.52, 9.5, 26.7], [-5.1, 5.07, 25.06], [1.0, 8.62, 23.43], [-0.52, 9.5, 23.47], [-5.06, 5.09, 21.76], [1.0, 8.64, 20.23], [-0.51, 9.53, 20.32], [2.53, 7.74, 31.66], [2.54, 5.96, 29.92], [1.01, 6.84, 29.92], [2.53, 7.73, 28.32], [2.53, 5.96, 26.7], [1.0, 6.84, 26.7], [2.53, 7.73, 25.06], [2.53, 5.96, 23.47], [1.0, 6.85, 23.44], [2.54, 7.75, 21.73], [2.53, 5.95, 20.36], [1.04, 6.84, 20.19], [4.06, 5.08, 31.66], [-2.04, 8.62, 29.92], [2.53, 4.19, 29.92], [4.05, 5.08, 28.32], [-2.05, 8.61, 26.7], [2.53, 4.19, 26.7], [4.05, 5.07, 25.06], [-2.05, 8.61, 23.43], [2.53, 4.19, 23.47], [4.06, 5.08, 21.79], [-2.04, 8.65, 20.31], [2.53, 4.22, 20.33], [-0.52, 7.74, 31.66], [-0.51, 5.96, 29.92], [-2.04, 6.84, 29.92], [-0.52, 7.73, 28.32], [-0.52, 5.96, 26.7], [-2.05, 6.84, 26.7], [-0.52, 7.73, 25.06], [-0.52, 5.96, 23.45], [-2.05, 6.85, 23.43], [-0.51, 7.69, 21.7], [-0.5, 5.97, 20.2], [-2.04, 6.87, 20.16], [1.01, 5.08, 31.66], [1.01, 3.3, 29.92], [-0.52, 4.19, 29.92], [1.0, 5.08, 28.32], [1.0, 3.3, 26.7], [-0.52, 4.19, 26.7], [1.0, 5.07, 25.06], [1.01, 3.31, 23.43], [-0.52, 4.19, 23.43], [0.97, 5.09, 21.76], [1.02, 3.33, 20.23], [-0.53, 4.23, 20.21], [2.53, 2.42, 31.66], [-3.56, 5.96, 29.92], [1.01, 1.53, 29.92], [2.53, 2.42, 28.32], [-3.57, 5.96, 26.7], [1.0, 1.53, 26.7], [2.53, 2.42, 25.06], [-3.57, 5.96, 23.45], [1.0, 1.54, 23.44], [2.53, 2.38, 21.7], [-3.58, 5.97, 20.2], [0.97, 1.53, 20.19], [-2.04, 5.08, 31.66], [-2.04, 3.3, 29.92], [-3.57, 4.19, 29.92], [-2.05, 5.08, 28.32], [-2.05, 3.3, 26.7], [-3.57, 4.19, 26.7], [-2.05, 5.07, 25.06], [-2.05, 3.31, 23.45], [-3.57, 4.19, 23.43], [-2.04, 5.1, 21.74], [-2.04, 3.32, 20.21], [-3.55, 4.23, 20.21], [-0.52, 2.42, 31.66], [-0.51, 0.65, 29.92], [4.06, 6.84, 29.92], [-0.52, 2.42, 28.32], [-0.52, 0.64, 26.7], [4.05, 6.84, 26.7], [-0.52, 2.42, 25.06], [-0.52, 0.65, 23.47], [4.05, 6.85, 23.45], [-0.53, 2.44, 21.73], [-0.51, 0.64, 20.36], [4.06, 6.81, 20.21]], "largest_force_eV_per_A": 0.059}, "notes_on_the_results": {"warnings": ["Alone, the slab of AlB₂ has rearranged, moving an atom of B by 1.6 Å. Its bare levels are that slab's, and the work is measured against it."]}, "run_times": ["structure search with the learned potential PET-MAD and D3 (141 atoms): 220 s on 16 vCPUs (Intel Xeon).", "r²SCAN+rVV10 relaxation of a slab in our DFT code, 6 runs (45 to 141 atoms): 43 to 283 s each on 16 vCPUs (Intel Xeon).", "r²SCAN+rVV10 single point of a slab in our DFT code, 5 runs (45 to 141 atoms): 29 to 253 s each on 16 vCPUs (Intel Xeon)."]}